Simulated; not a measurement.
{"fragment": "Pt(CH3)F5", "formula": "PtCH3F5", "face": "Pt(111)", "about": "Part of a network of reactions for the thermal atomic layer deposition of Pt on itself. The slab was cut from the crystal at rev-vdW-DF2's lattice (a = 3.954 Å), and is 6.8 Å thick, with its lowest 50% of atoms held. In rev-vdW-DF2's tests of this slab with Cl, CO and an adatom, a finer k-mesh than the energies' moved an energy of adsorption by up to 0.02 eV (1.5%), a wider cell (where the site was the same) by 0.03 eV (1.7%), and more held layers by 0.04 eV (2.7%), where the percentages are of those energies' mean size.", "method": "Plane-wave PAW DFT. rev-vdW-DF2 made the structures and vibrations, from starts that learned potentials proposed, and r²SCAN+rVV10, optB88-vdW and RPBE are single points on those structures. optB88-vdW is close kin to rev-vdW-DF2, so their agreement shows little, and RPBE has no dispersion, so it binds large fragments too weakly. A star marks what is adsorbed. Each fragment is alone in its cell on a clean face, where a film that grows is crowded and rough. Energies are electronic, with no zero-point energy unless they say so. The slab is Pt76, with its lowest 38 atoms held, in a cell of 1.29 nm² by 25 Å, with a dipole correction. Its k-mesh is 2×2 shifted for structures and 3×3 shifted for energies, which are extrapolated from a Gaussian smearing of 0.2 eV. Each energy had a search for lower electronic states. rev-vdW-DF2's also tested for a magnet, and the other methods have spin only where it found one. Free molecules and solids were relaxed in rev-vdW-DF2 too, in cells and meshes of their own, and each method has one cutoff for them and the slab. Atoms count as bonded within 1.22 times the sum of their covalent radii plus 0.1 Å, and hollows of different stacking aren't told apart. Wavenumbers are with the slab held still, so by the reduced mass the stretch of a bond to one of its atoms is too low, by up to about half where that atom is much the lighter.", "search": "The learned potential PET-MAD relaxed 112 starts, which were made by docking it at random sites. It then tried 96 changes to the lowest. Another learned potential relaxed 144 more starts. DFT relaxed 2 of the proposed structures.", "known_errors": ["Against 9 binding energies of H, O and small molecules on Ru, Rh and Ir, derived from measurements, the mean absolute error was 0.33 eV (29% of the mean size) in rev-vdW-DF2, 0.49 (43%) in r²SCAN+rVV10, 0.33 (29%) in optB88-vdW and 0.29 (25%) in RPBE. In rev-vdW-DF2, all of them were too strong. RPBE's error is mostly that of NH₃ and two alkanes, which it binds too weakly or not at all. In rev-vdW-DF2, 7 differences between them of over 0.2 eV (0.61 on average) were 25% off, and 100% had the right sign. So rev-vdW-DF2 missed our pass mark (0.2 eV and 25%, with differences under 50% off and 85% right in sign). Trends between faces are barely tested. No measured case had a halogen, a precursor or a large ligand, or was on Mo or a compound.", "In all 26 whole reactions that were checked against tabulated enthalpies (of metal halides, carbonyls and RuO₄), all four methods put the way from the gaseous precursor to the film too far uphill, by a mean 1.6 to 1.9 eV a molecule (47% to 57% of the mean size). Their spread doesn't show this error, and how it's shared among the steps is unknown.", "A random 75 early fragments were searched again, about three times as hard and from another seed. In rev-vdW-DF2 that found a state over 0.1 eV lower (3% of a mean formation energy) in 6 of them, by at most 0.8 eV. The larger ones among them had had about 50 to 65 starts on PET-MAD, where later ones have 112."], "first_starts_that_became_something_else_on_PET-MAD": {"Pt(CH3)F4* + F*": 12, "PtF5* + CH3*": 4, "Pt(CH3)F3* + 2 F*": 3}, "formation_energy_eV": {"reaction": "Pt(solid) + CH4(g) + 5 HF(g) → Pt(CH3)F5* + 3 H2(g)", "rev-vdW-DF2": 4.4, "r²SCAN+rVV10": 3.86, "optB88-vdW": 3.92, "RPBE": 5.57, "range": "1.71 eV, 39% of their mean size (0.54 eV without RPBE)", "signs": "agree"}, "in_rev-vdW-DF2": {"bonded": "F to 1 Pt (×3)", "bonds_to_the_slab_Å": {"F7–Pt(s)": [2.17], "F8–Pt(s)": [2.04], "F10–Pt(s)": [2.17]}, "own_bonds_Å": {"Pt1–C2": 2.02, "Pt1–F6": 1.91, "Pt1–F7": 2.01, "Pt1–F8": 2.25, "Pt1–F9": 1.91, "Pt1–F10": 2.01}, "bader_charge_e": -1.07, "bader_charges_e": {"Pt1": 1.56, "C2": -0.04, "F6": -0.52, "F7": -0.57, "F8": -0.58, "F9": -0.52, "F10": -0.57}, "work_function_eV": {"clean": 5.95, "with_it": 6.93}, "d_band_centre_of_the_bonded_atoms_when_clean_eV": -2.18, "largest_move_of_a_slab_atom_Å": 0.06, "wavenumbers_cm-1": "32 35 51 58 72 94 100 141 177 183 213 214 220 257 311 313 401 437 453 580 605 608 872 878 1227 1389 1411 2956 3067 3086", "structure_Å": "Pt1 0.00 0.00 3.33; C2 -1.00 1.34 4.48; H3 -1.52 2.01 3.79; H4 -1.69 0.76 5.10; H5 -0.24 1.86 5.08; F6 -0.63 -1.43 4.42; F7 -1.64 -0.22 2.18; F8 1.10 -1.48 2.06; F9 1.56 0.20 4.42; F10 0.67 1.51 2.18; Pt(s) -1.58 -0.28 0.02; Pt(s) 1.06 -1.43 0.02; Pt(s) 0.73 1.43 0.02"}, "run_times": ["a search for a fragment's poses with the learned potential PET-MAD (86 atoms): 658 s on 16 vCPUs (AMD EPYC).", "relaxations with a learned potential, and not DFT (86 atoms): 30 s on one shared H100.", "rev-vdW-DF2 relaxation of a slab, 3 runs (76 to 86 atoms): 85 to 574 s each on 16 vCPUs (AMD EPYC, Intel Xeon).", "rev-vdW-DF2 single point on a slab, with a search for lower electronic states, 3 runs (76 to 86 atoms): 26 to 523 s each on 16 vCPUs (AMD EPYC).", "r²SCAN+rVV10 single point on a slab, with a search for lower electronic states, 2 runs (76 to 86 atoms): 201 to 507 s each on 16 vCPUs (AMD EPYC, Intel Xeon).", "optB88-vdW single point on a slab, with a search for lower electronic states, 2 runs (76 to 86 atoms): 106 to 110 s each on 16 vCPUs (AMD EPYC, Intel Xeon).", "RPBE single point on a slab, with a search for lower electronic states, 2 runs (76 to 86 atoms): 65 to 88 s each on 16 vCPUs (AMD EPYC, Intel Xeon).", "rev-vdW-DF2 force constants of an adsorbate by finite differences in the DFT code, 2 runs (86 atoms): 919 to 1,849 s each on 16 vCPUs (AMD EPYC, Intel Xeon)."]}